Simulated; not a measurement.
{"title": "Dissociative adsorption, on bare W(110): H₂O dissociates at a bond to H", "sort": "dissociative adsorption", "process": "Steps of this sort occur in chemical vapour and atomic layer deposition. These molecules and this surface are one of many combinations that were calculated for comparison, and need not be a working process.", "equation": "H₂O → OH* + H*", "notation": "A star marks what is bound to the surface.", "surface": "bare W(110)", "molecules": ["H₂O, water"], "series": [{"series": "on several surfaces: H₂O dissociates at a bond to H", "what_changes": "the surface", "here": "bare W(110)"}, {"series": "on bare W(110): HY dissociates at a bond to H", "what_changes": "the molecule HY", "here": "H₂O"}], "method": {"slab": "The slab was cut from the bulk crystal, with 4 atomic layers. The lowest 2 are held at the bulk's places. The cell has r²SCAN+rVV10's own lattice constants. For this record DFT relaxed all but the 32 held atoms of the slab's 64 (W₆₄), in a periodic cell of 10.95 by 10.95 Å at 109° (1.13 nm²) that is 22.5 Å high.", "dft": "Plane-wave PAW DFT in our DFT code, with a cutoff of 540 eV (around which the plane waves fade out), a 3×3 mesh of k-points centred on Γ, Gaussian smearing of 0.2 eV and a dipole correction. Each gas is one molecule in a box, at the same cutoff. Structures were converged on r²SCAN+rVV10's own forces, to 0.03 eV/Å unless a doubt says otherwise, by our optimiser, in which a learned potential only chooses the next point. Each energy is then a single point with a search for lower electronic states, magnetic ones included. The values in rev-vdW-DF2 and RPBE are such single points on r²SCAN+rVV10's structures, and not those methods' own minima or saddles. RPBE has no dispersion term, so can put a state that dispersion binds, as it does a large adsorbed molecule, far too high.", "search": "Paths were searched with the potential PET-MAD (PET-MAD-S 1.6, learned from r²SCAN without spin), with D3(BJ) added. From 3 choices of reacting atoms it relaxed 218 poses with the bonds half made, tried to climb from 31 of them to saddles, and drove the bonds from 20 other starts, and found 51 paths, repeats included. The choices were of these sorts: over one W atom; with the molecule's H brought to a W atom bonded to ten W, and its O to a W atom bonded to ten W. A second learned potential made 152 further searches for saddles and relaxed 200 poses of the adsorbed gas. The path that is given began as the second potential's proposal. 8 of the lowest paths were then tried in DFT. The record gives one that runs downhill from the gas if there is one, and otherwise the lowest, preferring those without side reactions. Each saddle has a negative curvature in DFT, and was followed down on both sides. A lower path, or another reaction altogether, may exist. Any barrier between the gas and the path's start wasn't searched for in DFT.", "zero_point_terms": "They are harmonic, from the vibrations of 5 atoms at and around the reacting bonds, with all the others held. Each is for r²SCAN+rVV10's own states, and needn't suit a method whose value is between others.", "warnings": "The optimiser's points go through the program's interface for dynamics, which can warn of a trajectory's energy whenever the search jumps to an unrelated structure. A real change of electronic state at a given structure shows against its single point, and is then listed as a doubt."}, "known_errors": ["This sort of step missed our check against measurements. Against 10 barriers from the gas to the dissociation of H₂, CH₄ and NH₃ on elemental metals, derived from experiments, r²SCAN+rVV10 was off by 0.34 eV on average (55% of their mean size), and too low in 9. Of 24 differences over 0.3 eV between those cases, r²SCAN+rVV10 had the right sign in 24, and was off by 0.26 eV (35%) on average. Most of the references are for a rigid face, where ours relaxes. That of H₂ on Ru is on the way in from the gas, where ours is a later saddle. No precursor was checked.", "In 97 random steps of this kind, searched with one potential, a second search with twice the tries found a path more than 0.1 eV lower, or one with no barrier, in 16, where barriers averaged 0.9 eV. Three slower ones hadn't ended, and neither search can find a mechanism that wasn't among its routes.", "On our structures, mostly of non-metals, VASP's single points repeated 133 of r²SCAN+rVV10's barriers to 0.008 eV on average (1% of their mean size), and 159 reaction energies to 0.012 eV (1%). A finer k-mesh moved such values by under 0.01 eV on average (under 1%), and by 0.17 eV at most.", "Energies are electronic ones, extrapolated to no smearing, with no zero-point, thermal or entropy terms and no spin–orbit coupling. They hold for this slab and coverage, and the slab's size wasn't varied for this case."], "reacting_bonds": {"site_and_mechanism": "with the molecule's H brought to a W atom bonded to ten W, and its O to a W atom bonded to ten W", "bonds_to_break": ["H66–O65"], "pairs_that_the_search_drew_together": ["H66–W52", "O65–W64"]}, "outcome": "One saddle was found on the path.", "values": [{"quantity": "barrier", "definition": "The energy of the saddle less that of the adsorbed complex. The path itself starts 0.18 eV above the latter, and no barrier between those two was calculated.", "eV": {"r²SCAN+rVV10": 0.45, "rev-vdW-DF2": 0.46, "RPBE": 0.62}, "agreement": "The slab's 2 methods with dispersion span 0.01 eV, or 2% of r²SCAN+rVV10's value.", "zero_point_term_to_add_eV": {"r²SCAN+rVV10": -0.18}}, {"quantity": "saddle's energy from the gas", "definition": "The energy of the saddle less that of the reactants apart. It's negative where the saddle lies below the gas's level.", "eV": {"r²SCAN+rVV10": -0.41, "rev-vdW-DF2": -0.26, "RPBE": 0.3}, "agreement": "The slab's 2 methods with dispersion agree on the sign, and span 0.15 eV, or 37% of r²SCAN+rVV10's value. RPBE, without dispersion, has the opposite sign to r²SCAN+rVV10.", "zero_point_term_to_add_eV": {"r²SCAN+rVV10": -0.1}}, {"quantity": "reverse barrier", "definition": "The energy of the saddle less that of the path's end.", "eV": {"r²SCAN+rVV10": 1.75, "rev-vdW-DF2": 1.62, "RPBE": 1.59}, "agreement": "The slab's 2 methods with dispersion span 0.13 eV, or 7% of r²SCAN+rVV10's value.", "zero_point_term_to_add_eV": {"r²SCAN+rVV10": -0.07}}, {"quantity": "adsorption energy", "definition": "The energy of the adsorbed complex less that of the reactants apart. It's negative where the gas binds, before it reacts. Only places near the reacting sites were searched.", "eV": {"r²SCAN+rVV10": -0.86, "rev-vdW-DF2": -0.72, "RPBE": -0.32}, "agreement": "The slab's 2 methods with dispersion agree on the sign, and span 0.14 eV, or 16% of r²SCAN+rVV10's value. RPBE, without dispersion, has the same sign as r²SCAN+rVV10.", "zero_point_term_to_add_eV": {"r²SCAN+rVV10": 0.08}}, {"quantity": "reaction energy", "definition": "The energy of the path's end less that of the reactants apart. It's negative where the step releases energy. The product is the minimum in which this path ends, and may not be the lowest.", "eV": {"r²SCAN+rVV10": -2.16, "rev-vdW-DF2": -1.87, "RPBE": -1.29}, "agreement": "The slab's 2 methods with dispersion agree on the sign, and span 0.29 eV, or 13% of r²SCAN+rVV10's value. RPBE, without dispersion, has the same sign as r²SCAN+rVV10.", "zero_point_term_to_add_eV": {"r²SCAN+rVV10": -0.03}}, {"quantity": "reaction energy to the lowest product found", "definition": "The same equation's energy, to the lowest product of a separate search over sites and conformers, which a learned potential proposed and DFT relaxed. No path to that product was calculated. This case's series take this value. Its route or site, before it relaxed: over one W atom. In it O65 is bonded to H67, W49, W53 and W52; H66 is bonded to W64, W52 and W63.", "eV": {"r²SCAN+rVV10": -2.35, "rev-vdW-DF2": -2.01, "RPBE": -1.35}, "agreement": "The slab's 2 methods with dispersion agree on the sign, and span 0.34 eV, or 14% of r²SCAN+rVV10's value. RPBE, without dispersion, has the same sign as r²SCAN+rVV10."}], "rate_constants": {"about": "log₁₀ of rates in s⁻¹ over one saddle at one site, by harmonic transition-state theory. Each takes its method's energies, and r²SCAN+rVV10's quantum vibrations of the atoms that the zero-point terms cover, with those under 50 cm⁻¹ raised to that. The spread is that of the methods with dispersion. It isn't the whole error, since tunnelling, other paths, anharmonic motion and the other atoms' entropy are left out. None is given where a barrier is too low for the theory, or from a molecule that the method binds by under 3kT. They haven't been checked against measurements, and aren't rates of growth or etching.", "tables": [{"of": "From the adsorbed complex over the saddle. The molecule can desorb instead, so this doesn't rank gases by how readily they react.", "rates": [{"celsius": 100, "log10_per_second": {"r²SCAN+rVV10": 8.6, "rev-vdW-DF2": 8.4, "RPBE": 6.3}, "spread_in_decades": 0.2}, {"celsius": 200, "log10_per_second": {"r²SCAN+rVV10": 9.3, "rev-vdW-DF2": 9.2, "RPBE": 7.5}, "spread_in_decades": 0.1}, {"celsius": 300, "log10_per_second": {"r²SCAN+rVV10": 9.8, "rev-vdW-DF2": 9.7, "RPBE": 8.4}, "spread_in_decades": 0.1}, {"celsius": 400, "log10_per_second": {"r²SCAN+rVV10": 10.2, "rev-vdW-DF2": 10.1, "RPBE": 8.9}, "spread_in_decades": 0.1}]}, {"of": "Backwards from the path's end over the saddle.", "rates": [{"celsius": 100, "log10_per_second": {"r²SCAN+rVV10": -9.8, "rev-vdW-DF2": -8.0, "RPBE": -7.7}, "spread_in_decades": 1.8}, {"celsius": 200, "log10_per_second": {"r²SCAN+rVV10": -4.9, "rev-vdW-DF2": -3.5, "RPBE": -3.2}, "spread_in_decades": 1.4}, {"celsius": 300, "log10_per_second": {"r²SCAN+rVV10": -1.7, "rev-vdW-DF2": -0.6, "RPBE": -0.3}, "spread_in_decades": 1.1}, {"celsius": 400, "log10_per_second": {"r²SCAN+rVV10": 0.5, "rev-vdW-DF2": 1.5, "RPBE": 1.7}, "spread_in_decades": 1.0}]}]}, "states": {"about": "All of these are r²SCAN+rVV10's, unless a key names another method. An atom's number is its place in the cell, and a bonded neighbour is any atom within about 1.3 times the sum of the covalent radii, which at a saddle can be a mere contact. Energies count from the surface before the step, with any arriving gas far away. An imaginary wavenumber is from DFT's curvature along a direction that the optimiser's model gave, so its size is a lower limit. Stiff vibrations are the harmonic ones above 1300 cm⁻¹, of the atoms around the reacting bonds alone. Where a molecule has no bound empty level, its LUMO is a state of its box. A d band's centre is taken from 10 eV below the Fermi level to 5 eV above. The dipole is the whole cell's, and is positive where its positive end is on top.", "in_order": [{"state": "the surface before the step", "is": "a minimum", "bonded_neighbours_Å": {"W52": "10 W at 2.68 to 3.16", "W64": "10 W at 2.68 to 3.16"}, "bader_charges_e": {"W52": -0.06, "W64": -0.06}, "work_function_eV": 4.99, "d_band_centres_from_the_fermi_level_eV": {"W52": -0.2, "W64": -0.2}, "dipole_e_Å": 0.06}, {"state": "the arriving gas", "is": "a molecule of H₂O", "lengths_Å": {"H66–O65": 0.96}, "stiff_vibrations_per_cm": [1642, 3811, 3913], "bonded_neighbours_Å": {"O65": "H66 0.96, H67 0.96", "H66": "O65 0.96"}, "bader_charges_e": {"O65": -1.13, "H66": 0.57}, "homo_lumo_gap_eV": {"r²SCAN+rVV10": 7.22}}, {"state": "the adsorbed complex", "is": "a minimum off the path, the lowest that was found with the gas whole, which may lie at another site", "energy_eV": -0.86, "lengths_Å": {"H66–O65": 0.97, "O65–W52": 2.26, "H67–W52": 2.72}, "stiff_vibrations_per_cm": [1568, 3649, 3753], "bonded_neighbours_Å": {"W52": "O65 2.26, 10 W at 2.75 to 3.18", "O65": "H66 0.97, H67 0.97, W52 2.26", "H66": "O65 0.97", "H67": "O65 0.97"}, "bader_charges_e": {"W52": 0.2, "O65": -1.21, "H66": 0.61, "H67": 0.61, "sum over the atoms from the gas": 0.01}, "work_function_eV": 4.42, "dipole_e_Å": 0.41, "other_bonds_since_the_reactants": "W52–O65 formed"}, {"state": "the path's start", "is": "a minimum", "energy_eV": -0.69, "lengths_Å": {"H66–O65": 0.97, "H66–W52": 3.24, "O65–W64": 2.45}, "other_bonds_since_the_reactants": "W63–O65 formed"}, {"state": "the saddle", "is": "a saddle", "energy_eV": -0.41, "lengths_Å": {"H66–O65": 1.17, "H66–W52": 2.38, "O65–W64": 2.28}, "imaginary_wavenumber_per_cm": 1141, "stiff_vibrations_per_cm": [1410, 3635], "bonded_neighbours_Å": {"W52": "10 W at 2.63 to 3.25", "W64": "O65 2.28, 10 W at 2.70 to 3.19", "O65": "H67 0.97, H66 1.17, W64 2.28, W63 2.32", "H66": "O65 1.17"}, "bader_charges_e": {"W52": -0.06, "W64": 0.15, "O65": -1.23, "H66": 0.28, "sum over the atoms from the gas": -0.34}, "work_function_eV": 4.53, "dipole_e_Å": 0.34, "other_bonds_since_the_reactants": "W63–O65 formed"}, {"state": "the path's end", "is": "a minimum", "energy_eV": -2.16, "lengths_Å": {"H66–O65": 2.35, "H66–W52": 1.98, "O65–W64": 2.12}, "stiff_vibrations_per_cm": [1508, 3713], "bonded_neighbours_Å": {"W52": "H66 1.98, 10 W at 2.65 to 3.24", "W64": "O65 2.12, 10 W at 2.70 to 3.21", "O65": "H67 0.97, W64 2.12, W63 2.14", "H66": "W51 1.86, W52 1.98"}, "bader_charges_e": {"W52": 0.1, "W64": 0.28, "O65": -1.22, "H66": -0.47, "sum over the atoms from the gas": -1.1}, "work_function_eV": 4.78, "dipole_e_Å": 0.18, "other_bonds_since_the_reactants": "W51–H66 and W63–O65 formed"}]}, "structures": {"about": "Positions in Å of the reacting groups and the atoms that hold them, with the vacuum along +z. The slab is periodic in its plane, so two bonded atoms may be printed a cell apart. The minima and saddles are r²SCAN+rVV10's.", "the path's start": "W51 5.48 0.02 12.65; W52 4.60 2.61 12.60; W63 2.76 -0.01 12.68; W64 1.80 2.59 12.68; O65 2.30 1.24 14.66; H66 3.08 1.42 15.21; H67 1.54 1.01 15.22", "the saddle": "W51 5.46 0.04 12.67; W52 4.62 2.62 12.61; W63 2.75 -0.03 12.65; W64 1.80 2.59 12.70; O65 2.63 1.41 14.47; H66 3.74 1.13 14.24; H67 2.19 1.11 15.28", "the path's end": "W51 5.48 0.01 12.65; W52 4.60 2.63 12.64; W63 2.73 -0.02 12.72; W64 1.79 2.60 12.72; O65 2.13 1.26 14.33; H66 4.40 1.02 13.77; H67 1.35 1.07 14.87"}, "run_times": ["search for the step's paths with the learned potential PET-MAD and D3(BJ) (67 atoms): 617 s on 16 vCPUs (Intel Xeon).", "first guesses at the step's saddles with the learned potential PET-MAD and D3(BJ) (67 atoms): 130 s on 16 vCPUs (Intel Xeon).", "searches for saddles and their ends with a learned potential, and not DFT, 3 runs (67 atoms): 11 to 86 s each on one shared H100.", "turning groups about their bonds, with no energies: 3 s on 4 vCPUs (AMD EPYC).", "relaxations with a learned potential, and not DFT, 2 runs (67 atoms): 12 to 25 s each on one shared H100.", "checks of the proposed structures with the learned potential PET-MAD and D3(BJ), 2 runs (67 atoms): 14 to 51 s each on 8 vCPUs (AMD EPYC, Intel Xeon).", "r²SCAN+rVV10 relaxation in our DFT code, with the learned potential PET-MAD choosing the steps, 8 runs (64 to 67 atoms): 130 to 362 s each on 16 vCPUs (AMD EPYC, Intel Xeon).", "r²SCAN+rVV10 single point in our DFT code, with a search for lower electronic states, 11 runs (64 to 67 atoms): 424 to 2,148 s each on 16 vCPUs (AMD EPYC, Intel Xeon).", "r²SCAN+rVV10 relaxation of a molecule in our DFT code, with the learned potential PET-MAD choosing the steps (3 atoms): 12 s on 8 vCPUs (AMD EPYC).", "r²SCAN+rVV10 single point of a molecule in our DFT code, with a search for lower electronic states (3 atoms): 15 s on 8 vCPUs (AMD EPYC).", "r²SCAN+rVV10 search for saddles and their ends in our DFT code, with the learned potential PET-MAD choosing the steps (67 atoms): 3,119 s on 16 vCPUs (AMD EPYC).", "search for the lowest product with the learned potential PET-MAD and D3(BJ) (67 atoms): 211 s on 16 vCPUs (AMD EPYC).", "rev-vdW-DF2 single point in our DFT code, with a search for lower electronic states, 2 runs (64 to 67 atoms): 539 to 805 s each on 16 vCPUs (Intel Xeon).", "RPBE single point in our DFT code, with a search for lower electronic states, 2 runs (64 to 67 atoms): 255 to 272 s each on 16 vCPUs (AMD EPYC).", "rev-vdW-DF2 single point of a molecule in our DFT code, with a search for lower electronic states (3 atoms): 11 s on 8 vCPUs (AMD EPYC).", "RPBE single point of a molecule in our DFT code, with a search for lower electronic states (3 atoms): 6 s on 8 vCPUs (AMD EPYC).", "rev-vdW-DF2 single points on 3 structures in our DFT code, with a search for lower electronic states (67 atoms): 1,168 s on 16 vCPUs (AMD EPYC).", "RPBE single points on 3 structures in our DFT code, with a search for lower electronic states (67 atoms): 1,106 s on 16 vCPUs (AMD EPYC).", "r²SCAN+rVV10 force constants by finite differences in our DFT code, 4 runs (64 to 67 atoms): 386 to 1,315 s each on 16 vCPUs (AMD EPYC, Intel Xeon 6975P-C).", "r²SCAN+rVV10 force constants by finite differences in our DFT code (3 atoms): 35 s on 8 vCPUs (AMD EPYC)."]}